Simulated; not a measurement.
{"formula": "Sc3MnRu2", "space_group": "P4/mmm", "property": "magnetic ground state among collinear orders", "method": {"name": "r²SCAN", "program": "dft", "known_error": "On metals of V to Ni other than oxides and halides in our tests, it told rightly whether a magnet has a net moment or is an antiferromagnet in 82 of 96, made strong magnets' net moments 14% too large on average, and gave moments to 13 of 22 that have no magnetic order. Its competing phases and elements may have used any of our builds. Put on one zero, their energies agreed within 0.13 meV per atom in nine of ten, but about one magnetic run in fifty ended in another state."}, "notes": ["The moments are spins alone, and a site's is that within a sphere whose radius is about 0.4 of its atom's shortest bond.", "Plain r²SCAN's moments in the antiferromagnetic metals that we tested were about right where the measured ones are large, but 1 to 2 μB too high where those are about 2 μB or less. Plain r²SCAN also gives moments, small or large, to many metals that have no magnetic order."], "caution": "Some of these results are doubtful; see the notes after them.", "values": {"magnetic_order": "antiferromagnetic", "kind_of_order_is_decided_in_this_method": true, "net_moment_μB_per_formula_unit": 0.0, "site_moments_μB": {"Mn": [4.18, -4.18], "Ru": [0.1, -0.1]}, "list_of_orders": [{"order": "the ground state's order (spins opposed in all of the Mn–Mn pairs at 3.27 Å and all at 9.64 Å)", "energy_meV_per_magnetic_atom": -56}, {"order": "spins opposed in half of the Mn–Mn pairs at 3.27 Å and all at 9.64 Å", "energy_meV_per_magnetic_atom": -20}, {"order": "spins opposed in all of the Mn–Mn pairs at 3.27 Å and none at 9.64 Å", "energy_meV_per_magnetic_atom": -14.3}, {"order": "spins opposed in half of the Mn–Mn pairs at 3.27 Å and half at 9.64 Å", "energy_meV_per_magnetic_atom": -4.6}, {"order": "parallel spins", "energy_meV_per_magnetic_atom": 0}]}, "structure": {"cell": {"a": 3.252, "c": 9.871}, "sites": [["Sc", "1a", 0, 0, 0], ["Sc", "2g", 0, 0, 0.3112], ["Mn", "1d", 0.5, 0.5, 0.5], ["Ru", "2h", 0.5, 0.5, 0.1663]], "relaxed_in": "r²SCAN", "starting_structure": "a calculated one from the Alexandria database"}, "ground_state": {"method": "r²SCAN", "program": "dft", "energy_above_hull_meV_per_atom": 0}, "notes_on_the_results": {"notes": ["By their coarse meshes of k-points, the list's energies can be several meV off.", "Spins are opposed in all of the Mn–Mn pairs at 3.25 Å and in none at 4.60 Å. The spins form alternating (111) layers, 2.2 Å apart.", "This is the lowest state found from eight collinear starts. The list's distances and energies, per Mn, are from rougher runs with fewer k-points, on the structure relaxed from parallel spins. With the two compared states relaxed and with the full k-points, this state lies 93 meV per Mn below parallel spins. The list leaves out further states, from −3.7 up."]}}